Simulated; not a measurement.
{"formula": "Cs2SO4", "space_group": "Pnma", "property": "the electronic and static permittivities, Born charges and optical vibrations at Γ", "method": {"name": "the dielectric response, starting from the crystal as relaxed in PBE0", "program": "our DFT code", "run_in": "PBE0", "as_run": ["Our DFT code calculated the response to a field and the vibrations at Γ by perturbation theory in PBE0, for the relaxed crystal. The force constants come from a coarser k-mesh than usual, and are corrected by the change that r²SCAN shows between the two."], "by_quantity": ["birefringence: PBE0, of the electrons alone, at long wavelengths; in size", "refractive index: PBE0, of the electrons alone, at long wavelengths"], "in_general": "Perturbation theory gives the electronic permittivity and, except in most magnets, the Born charges. Where it can't take the ground state's functional, another stands in. Harmonic vibrations give the ions' part. Against measurements, r²SCAN's electronic permittivity was typically 5% off (HSE06's 2%), at worst 31% high or 66% low, and the top frequency 3%. Across 120 crystals, r²SCAN's static permittivity was typically 4% off below 20, and 21% above. Our DFT code gives the electrons' response and force constants. A repeat uses VASP. Our own scripts take slopes where runs give only forces or Berry phases, impose symmetry and sum rules, find the modes, and apply Gonze and Lee's formulas."}, "notes": ["Our DFT code calculated the response to a field and the vibrations at Γ by perturbation theory in PBE0, for the relaxed crystal. The force constants come from a coarser k-mesh than usual, and are corrected by the change that r²SCAN shows between the two."], "structure": {"cell": {"a": 8.375, "b": 6.292, "c": 11.076}, "sites": [["Cs", "4c", 0.0086, 0.25, 0.1973], ["Cs", "4c", 0.3281, 0.25, 0.9102], ["S", "4c", 0.2614, 0.25, 0.5831], ["O", "4c", 0.2044, 0.25, 0.4563], ["O", "4c", 0.4374, 0.25, 0.5866], ["O", "8d", 0.1996, 0.0578, 0.6447]], "relaxed_in": "PBE0", "starting_structure": "a measured one from the Crystallography Open Database"}, "values": {"electronic_permittivity": 2.37, "static_permittivity": 7.8, "refractive_index": 1.538, "birefringence": 0.007, "lowest_optical_vibration_at_Γ_in_cm⁻¹": 33, "highest_vibration_at_Γ_without_the_longitudinal_shift_in_cm⁻¹": 1163, "highest_vibration_at_Γ_with_the_longitudinal_shift_in_cm⁻¹": 1180}, "notes_on_the_results": {"notes": ["Electronic permittivity ε∞, with the ions held: 2.36 along a, 2.38 along b and 2.37 along c, with a mean of 2.37. Well below the gap and above the vibrations, the mean gives a refractive index of 1.538, and the birefringence is 0.007.", "Born charges in e, as means over directions: Cs1 +1.38, Cs2 +1.34, S +3.32, O1 −1.53 (principal values −2.26, −1.18 and −1.13), O2 −1.46 (principal values −2.22, −1.11 and −1.06), O3 −1.53 (principal values −2.32, −1.15 and −1.11).", "Static permittivity, with the ions free and the cell held: 7.68 along a, 8.26 along b and 7.58 along c, with a mean of 7.84. Of the 5.47 that the ions add to the mean, 1.27 comes from the vibration at 90 cm⁻¹ (kinetic energy 51% O, 29% Cs and 20% S), 1.08 from that at 84 cm⁻¹ (63% O, 22% Cs and 15% S) and 0.71 from that at 74 cm⁻¹ (61% O and 30% Cs). The lowest vibration that adds 0.1 or more is at 50 cm⁻¹ (97% Cs), and adds 0.20. The polar vibrations' mean frequency, weighted by what each adds and taken over inverse squares, is 83 cm⁻¹.", "Optical vibrations at Γ, without the longitudinal shift, run from 33 to 1163 cm⁻¹, and number 81. The lowest one's kinetic energy is 77% Cs and 19% O, and the highest one's 54% O and 46% S. With the field that a long polar wave brings, the highest frequency in any direction is 1180 cm⁻¹."]}, "run_times": {"this_calculation": ["Our DFT code, PBE0 DFPT Γ-point phonons with their ground state (28 atoms, 8 k-points): 22 min on 32 vCPUs (AMD EPYC).", "Our DFT code, r²SCAN DFPT Γ-point phonons with their ground state, 2 runs (28 atoms): 49 s (8 k-points) and 51 s (16 k-points) on 16 vCPUs (AMD EPYC).", "Our DFT code, PBE0 single point (28 atoms, 8 k-points): 29 s on 16 vCPUs (AMD EPYC).", "Our DFT code, PBE0 DFPT permittivity and Born charges with their ground state (28 atoms, 8 k-points): 5.0 min on 32 vCPUs (AMD EPYC).", "Together these used 15 vCPU-hours."]}}